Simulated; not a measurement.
{"formula": "K6Br2Cl3F", "space_group": "C2/m", "property": "electric field gradients and quadrupole couplings", "method": {"name": "r²SCAN+rVV10", "program": "dft", "known_error": "In our tests on 74 crystals, 83 quadrupole couplings of various elements lay typically 10% from the measured ones, and within 25% four times in five, though small ones can be far off."}, "notes": ["The gradients are for atoms at rest. Vzz is the tensor's principal value of largest size. A coupling is the size of eQVzz/h, for the isotope's tabulated quadrupole moment Q (Stone, IAEA, INDC(NDS)-0833, 2021). A site's number counts its element's sites in the structure's order.", "The remaining notes are on the crystal's structure and ground state.", "The gap of a halide in r²SCAN+rVV10 is typically 25 to 35% too narrow, by our tests."], "caution": "Some of these results are doubtful; see the notes after them.", "structure": {"cell": {"a": 19.095, "b": 4.383, "c": 8.832, "beta": 103.25}, "sites": [["K", "4i", 0.1531, 0, 0.5683], ["K", "4i", 0.1636, 0, 0.094], ["K", "4i", 0.496, 0, 0.722], ["Br", "4i", 0.3353, 0, 0.1688], ["Cl", "2a", 0, 0, 0], ["Cl", "4i", 0.3307, 0, 0.66], ["F", "2c", 0, 0, 0.5]], "relaxed_in": "r²SCAN+rVV10", "starting_structure": "a calculated one from the Alexandria database"}, "values": {"sites": {"K1": {"Vzz_1e21_V_per_m2": 0.98, "asymmetry": 0.1, "isotope": "39K", "quadrupole_coupling_size_MHz": 1.42, "highest_NQR_line_MHz": 0.712}, "K2": {"Vzz_1e21_V_per_m2": -0.37, "asymmetry": 0.14, "isotope": "39K", "quadrupole_coupling_size_MHz": 0.534, "highest_NQR_line_MHz": 0.268}, "K3": {"Vzz_1e21_V_per_m2": -1.16, "asymmetry": 0.19, "isotope": "39K", "quadrupole_coupling_size_MHz": 1.69, "highest_NQR_line_MHz": 0.849}, "Br": {"Vzz_1e21_V_per_m2": 1.58, "asymmetry": 0.03, "isotope": "79Br", "quadrupole_coupling_size_MHz": 11.8, "highest_NQR_line_MHz": 5.91}, "Cl1": {"Vzz_1e21_V_per_m2": 1.59, "asymmetry": 0.66, "Vzz_axis": "at 75° to its shortest bond (to K)", "isotope": "35Cl", "quadrupole_coupling_size_MHz": 3.14, "highest_NQR_line_MHz": 1.68}, "Cl2": {"Vzz_1e21_V_per_m2": 0.74, "asymmetry": 0.62, "Vzz_axis": "at 71° to its shortest bond (to K)", "isotope": "35Cl", "quadrupole_coupling_size_MHz": 1.46, "highest_NQR_line_MHz": 0.777}, "F": {"Vzz_1e21_V_per_m2": 0.61, "asymmetry": 0.95}}}, "ground_state": {"method": "r²SCAN+rVV10", "program": "dft", "energy_above_hull_meV_per_atom": 49, "magnetic_order": "none"}, "notes_on_the_results": {"notes": ["By Löwdin's projections, Cl1's p orbital along the axis of Vzz holds 1.93 electrons, and the two across it 1.94 each on average; Cl2's p orbital along the axis of Vzz holds 1.93 electrons, and the two across it 1.94 each on average. These counts move charge from anions to cations, so they compare only between sites with like neighbours, and to about 0.03 electron. In our tests an imbalance of under 0.2 electron followed the gradient poorly.", "Where the asymmetry is near 1, Vzz's sign and axis say little."]}, "run_times": {"this_property": ["r²SCAN+rVV10 single point with electric field gradients (12 atoms, 120 k-points): 13 s on 16 vCPUs (Intel Xeon).", "r²SCAN+rVV10 single point (12 atoms, 120 k-points): 10 s on 16 vCPUs (Intel Xeon).", "Together these used 6.1 vCPU-minutes."]}}